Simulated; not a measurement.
{"formula": "Zn2SiO4", "space_group": "Pnma", "property": "point defect", "of": {"defect": "Al on Si's site"}, "method": {"name": "r²SCAN supercell at one k-point, searched from several starting structures in PBEsol, corrected for its size, and set against HSE06's band edges", "program": "VASP 6.6.1, with our DFT code for the band edges and the permittivity, and pydefect 0.10.1 for the correction", "known_error": "Twenty-four acceptors' levels were 0.26 eV from measured ones on average, and mostly too deep, and localised holes were up to 0.8 eV too deep; formation energies were 0.5 eV off for Schottky and Frenkel pairs, nearly all in halides, and a like calculation of neutral oxygen vacancies was 0.8 eV off."}, "notes": ["Charges from +1 to −1 were calculated, in a supercell of 112 atoms whose images lie 12.1 Å apart. There, at one mean-value k-point, away from Γ, VASP relaxed ten defect structures with PBEsol, and then, with r²SCAN, the best at each charge that the defect held. A relaxation stops, often at its first step in the second functional, once it is predicted to gain under 4 meV more in the first or 8 meV in the second, and that gain is counted. One that runs out of steps may have up to 50 meV left. The size correction (after Kumagai and Oba) uses a static permittivity of 6.2 to 6.8 by axis.", "The remaining notes are on the crystal's structure and ground state.", "The measured crystal that matches it was made under high pressure, and may be only metastable at normal pressure.", "A real form can lie above another if it is made at high pressure or temperature. DFT can also misrank two forms, as r²SCAN puts rutile above anatase, and hcp Co above bcc.", "The gap in r²SCAN is typically 20 to 30% too narrow, by our tests."], "caution": "Some of these results are doubtful; see the notes after them.", "values": {"host_band_gap_eV": 4.71, "stable_charges": [0, -1], "further_charges_may_be_stable": true, "transition_levels": [{"charges": "0/-1", "above_valence_band_eV": 1.93, "below_conduction_band_eV": 2.78, "kind": "hole localised at the defect"}], "formation_energy_with_fermi_level_at_valence_band_top_eV": {"0": 2.07, "-1": 4.0}, "formation_energy_with_fermi_level_in_mid_gap_eV": 1.65, "growth_for_these_energies": {"favours_the_defect": "most", "chemical_potentials_from_elements_at_0_K_eV": {"Al": -6.85, "Si": -6.99}, "in_equilibrium_with": ["O₂ gas at 1000 K and 1 bar", "solid ZnO from the Materials Project", "solid ZnAl₂O₄ from the Materials Project"]}, "unpaired_electrons": {"0": 1, "-1": 0}, "capture_of_a_carrier": {"charge_before": 0, "captures": "electron", "zero_phonon_line_eV": 2.78, "relaxation_energy_eV": 1.19, "mean_phonon_energy_meV": 57, "huang_rhys_factor": 21.0, "classical_barrier_to_nonradiative_capture_eV": 0.53, "emission_peak_if_radiative_eV": 1.59, "emission_width_at_300_K_eV": 0.68}}, "structure": {"cell": {"a": 10.279, "b": 6.657, "c": 5.064}, "sites": [["Zn", "8d", 0.156, 0.0004, 0.1755], ["Si", "4c", 0.4079, 0.25, 0.1767], ["O", "4c", 0.0606, 0.25, 0.2383], ["O", "4c", 0.3878, 0.25, 0.8567], ["O", "8d", 0.1629, 0.5497, 0.795]], "relaxed_in": "r²SCAN", "starting_structure": "a measured one from the Crystallography Open Database"}, "ground_state": {"method": "r²SCAN", "program": "our DFT code", "energy_above_hull_meV_per_atom": 14, "magnetic_order": "none"}, "notes_on_the_results": {"notes": ["Aligned by the mean electrostatic potential, HSE06's valence-band top lies 0.92 eV below r²SCAN's, and its conduction-band bottom 0.41 eV above r²SCAN's, whose gap is 3.37 eV with the supercell's settings. Unless it is said below, a deep level stays put while those edges move, so its depth changes by that edge's shift.", "At the level (0/−1) the hole is localised on a pair of O that were 2.84 Å apart. Its energy is taken from the orbital that it empties, in the distorted cell with that orbital filled, since r²SCAN would spread it out, and moves with the valence-band top from r²SCAN to HSE06. It isn't known whether the defect can turn positive, since no starting structure put a second hole into the first one's distortion.", "At a charge of −1, it has 4 O at 1.74 Å, where Si had 4 O at 1.63 Å. At a charge of 0 the defect has the localised hole. It is shared by two O, which close from 2.84 to 2.45 Å and hold 45% of its orbital each.", "At a charge of 0 the defect can capture an electron from the conduction-band bottom, which frees 2.78 eV. The atoms then move, by 2.8 amu^½ Å in mass-weighted distance, and give 1.19 eV to phonons, so the emission peaks at 1.59 eV. Of that relaxation, 0.31 eV is the correction for the cell's size, mostly for the ions' polarisation beyond it. The motion and its forces are only those within the cell. By the forces that set off that motion, the phonons' mean energy is 57 meV, and so the Huang–Rhys factor is 21. That makes the band 0.61 eV wide at half its height in the cold, and 0.68 eV at 300 K. The two states' parabolas cross 0.53 eV up, which is the classical barrier to capture without light. Any error in HSE06's gap passes into these energies. Stiff modes rule the phonons' mean energy, so the Huang–Rhys factor is a lower bound. In our tests in GaN, this method's emission peaks were 0.15 to 0.9 eV too low.", "By this method a hole also traps itself in the perfect crystal, by 0.57 eV, so no more than the rest of its depth binds it to the defect.", "O₂ is taken as no richer than at 1000 K and 1 bar, and all else is at 0 K. With the Fermi level less than 0.71 eV below the conduction-band bottom its energy is below zero, so it would form until it had pushed the Fermi level back.", "Only the nearest neighbours are listed, so longer bonds may be left out. HSE06 often makes so wide a gap too narrow, by a few tenths of an eV or, in the widest, by over 2 eV, so levels may lie further from one edge or both than is given, and one just inside the true gap may be missed. The edges' error also passes into the formation energies of charged states, and of those with a shallow or localised carrier.", "The remaining notes are on the crystal's structure and ground state.", "The crystal lies 14 meV per atom above another structure of this formula, a measured one (COD 9007627) in space group R-3."]}, "run_times": {"this_property": ["Our DFT code, r²SCAN single point (28 atoms, 36 k-points): 15 s on 4 vCPUs (AMD EPYC).", "Our DFT code, HSE06 single point (28 atoms, 18 k-points): 49 s on 16 vCPUs (AMD EPYC).", "Our DFT code, r²SCAN single point with band energies (28 atoms, 64 k-points, bands at 4 k-points): 20 s on 4 vCPUs (AMD EPYC).", "Our DFT code, r²SCAN DFPT Γ-point phonons, permittivity and Born charges with their ground state (28 atoms, 36 k-points, further k-points of its own for the field's response): 82 s on 16 vCPUs (AMD EPYC).", "pydefect, finite-size charge corrections, 16 runs: 2 to 4 s each on 4 vCPUs (AMD EPYC), summing to 47 s.", "Its runs, timed or not, include those on the perfect crystal, and any on an element, but not those behind its hull of competing phases."]}}